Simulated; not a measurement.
{"material": "amorphous Ge₄₆Te₅₄", "family": "selector and phase-change alloys", "design": {"base": "Te", "second": "Ge", "second_percent": 46, "third": null, "third_percent": 0, "fourth": null, "fourth_percent": 0}, "nominal_atomic_percent": {"Ge": 46.0, "Te": 54.0}, "method": "A learned potential (a NEP) cooled 6 melts of about 100 atoms (starting temperature 1200 K) at 0.7 to 6.3 K/ps, under 0.3 GPa, and another, PET-MAD, annealed them. r²SCAN+rVV10 then relaxed each glass's atoms and volume at 0 K. The melts were cooled under a load, which was chosen to bring six trial glasses near their measured densities. So fast a quench leaves more disorder than a real glass has, and the composition may really crystallise or unmix. The cells were relaxed in r²SCAN+rVV10 at one k-point, without spin, first by VASP and then more tightly by our DFT code, which moved a cell's atoms by up to 1.16 Å. The density, the neighbours, the spectrum and HSE06's levels are our DFT code's, of the cells as it left them. The moduli, the formation energy and any dielectric constant are VASP's, of the cells as VASP had left them. A cell counts as relaxed if no force is over 0.15 eV/Å. A learned potential proposes how the ions follow a strain or a field, and directions in which it slides are pinned. That can leave one cell's modulus a fifth too high. The moduli are Voigt's averages, an upper bound. Neighbours are counted within 0.4 Å of the sum of their covalent radii but not across four-membered rings, and their means are over the atoms. The mean bond length averages each kind of bond's median. The formation energy is from the elements' crystals and molecules, whose runs had their own cutoff and k-meshes, with no correction. The electrons' responses are plain r²SCAN's. The spectrum is our DFT code's, of independent electrons on a 2×2×2 mesh, with the empty bands raised by HSE06's shift. Tauc's line is fitted where α is 100,000 to 400,000 per cm. The index is at 1550 nm, from that spectrum alone. The index leaves out the defects' absorption, below the Tauc gap or under 0.25 eV in r²SCAN. A nearly gapless cell's index can be a fifth from the others'. The gap between a cell's HSE06 levels is left out where its gap at Γ in r²SCAN+rVV10 is under 0.25 eV, as such a cell may have a lower state with spin. In plain r²SCAN the mean gap of the cells whose HSE06 gaps are given is 0.38 eV at Γ, but 0.16 eV on the spectrum's mesh, so a gap at Γ can overstate a cell's band gap.", "check_against_measurements": {"summary": "Against measurements on chalcogenide films and glasses, this method's mean error, and its root-mean-square error in a change, were: density 3% low and 4% (32 cases, and 1 with no value); Young's modulus 14% low and 20% (32 cases); index 7% high and 11% (18 cases); dielectric constant κ 4% high and 24% (8 cases, and 2 with no value); Tauc gap 22% low and 29% (27 cases). Over amorphous materials of all sorts, they were 1% high and 2% for 50 bond lengths, and 1% high and 13% for 53 coordination numbers. Between like materials the Tauc gap did no better than predicting no change. There were too few cases to judge dielectric constant κ. No formation energy or thermal conductivity was compared. The check didn't have our DFT code's relaxation, spectra and levels, so the errors with those are untested.", "properties": {"density": {"bar": "met", "least_change_taken_as_resolved": "10%"}, "Young's modulus": {"bar": "missed, with an error in a change of 20%, against a bar of 13% and 44% for predicting no change", "least_change_taken_as_resolved": "22%"}, "refractive index": {"bar": "missed, with an error in a change of 11%, against a bar of 3.5% and 22% for predicting no change", "least_change_taken_as_resolved": "13%"}, "mean bond length": {"bar": "missed, with an error in a change of 2.7% among films, against a bar of 2% and 22% for predicting no change", "least_change_taken_as_resolved": "4%"}, "mean coordination number": {"bar": "missed, with an error in a change of 13% (15% among films), against a bar of 10% and 69% for predicting no change", "least_change_taken_as_resolved": "17%"}}, "failed": {"Tauc gap, between like materials": "an error in a change of 29%, against a bar of 9% and 24% for predicting no change"}}, "caution": "Some of these results are doubtful; see the notes after them.", "density_g_per_cm3": {"mean": 5.604, "standard_error": 0.006, "cells": 5}, "youngs_modulus_gpa": null, "refractive_index": {"mean": 4.805, "standard_error": 0.12, "cells": 5}, "mean_coordination": {"mean": 2.968, "standard_error": 0.019, "cells": 5}, "mean_bond_length_angstrom": {"mean": 2.734, "standard_error": 0.005, "cells": 5}, "formation_energy_ev_per_atom": {"mean": 0.06, "standard_error": 0.004, "cells": 5}, "reuss_lower_bound_on_youngs_modulus_gpa": null, "neighbours": {"Ge": {"Ge": {"number": 0.539, "median_distance_angstrom": 2.591}, "Te": {"number": 2.917, "median_distance_angstrom": 2.745}}, "Te": {"Ge": {"number": 2.485, "median_distance_angstrom": 2.745}, "Te": {"number": 0.067, "median_distance_angstrom": 2.846}}}, "each_cells_hse06_gap_between_levels_at_gamma_ev": [0.355, null, 0.595, 0.534, 0.759], "hse06_shift_of_the_spectrum_ev": 0.228, "each_cells_refractive_index": [4.356, 4.778, 4.82, 4.993, 5.071], "notes_on_the_results": {"why_null": "Values of youngs_modulus_gpa and reuss_lower_bound_on_youngs_modulus_gpa that aren't known to be sound are left out.", "remarks": ["2 of the 6 melts showed Bragg peaks at first, and ended amorphous only when cooled again, faster.", "1 of the 6 melts ended with crystallites or stacked layers, and is left out.", "Cell 1 gave no response to a field. As VASP had left it, its gap in r²SCAN is under 0.25 eV, which is too narrow for a finite field.", "Cell 2 gave no response to a field. As VASP had left it, its gap in r²SCAN is under 0.25 eV, which is too narrow for a finite field.", "Cell 3 gave no response to a field. As VASP had left it, its gap in r²SCAN is under 0.25 eV, which is too narrow for a finite field.", "Cell 4 gave no response to a field. As VASP had left it, its ε∞ was very uneven or far too large, as a level in the gap can make it, and is left out.", "Cell 6 gave no elastic constants. The learned potential, which proposes the ions' moves, kept sliding into other minima.", "HSE06's highest filled and lowest empty levels at Γ may be a defect's.", "HSE06's shift is how much further apart it puts the six levels on each side of the gap, on average, than r²SCAN does.", "No Tauc gap is given, since the fitted line ends below the cells' lowest transitions.", "The cells that have a spectrum have a mean density of 5.604 g/cm³.", "These cells' mean spectrum absorbs at the index's wavelength (α is about 100,000 cm⁻¹), so that figure is the real part."]}, "run_times": ["melt and quench on a learned NEP in LAMMPS, and an anneal on PET-MAD-S 1.6, 6 runs (100 atoms): 828 to 1,325 s each on 4 vCPUs (AMD EPYC).", "r²SCAN+rVV10 relaxation in our DFT code, 5 runs (100 atoms): 108 to 351 s each on 8 vCPUs (Intel Xeon).", "r²SCAN optical spectrum and HSE06 levels in our DFT code, 5 runs (100 atoms): 114 to 968 s each on 16 vCPUs (AMD EPYC, Intel Xeon)."]}